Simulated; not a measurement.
{"formula": "CsNi2Se3", "space_group": "P-3m1", "property": "refractive index and optical absorption", "method": {"name": "r²SCAN+rVV10 by independent particles, moved to HSE06's gap, without excitons, local fields, phonons or spin–orbit coupling", "program": "dft", "known_error": "In our tests on 54 crystals with direct gaps over 1.2 eV, it missed the refractive index measured below the gap by 3% on average, while Abbe numbers were about a quarter too high, and absorption near the edge was often only half the measured."}, "notes": ["The onsets share the error of HSE06's gap. In our tests on eight compounds of Cr, Fe, Co or Ni without moments, HSE06's gap was always wider than the measured one, by 0.5 to 2.3 eV, about as much as it lay above plain r²SCAN's."], "caution": "Some of these results are doubtful; see the notes after them.", "structure": {"cell": {"a": 6.969, "c": 7.211}, "sites": [["Cs", "2d", "1/3", "2/3", 0.3949], ["Ni", "1a", 0, 0, 0], ["Ni", "3e", 0.5, 0, 0], ["Se", "6i", 0.1708, 0.8292, 0.8349]], "relaxed_in": "r²SCAN+rVV10", "starting_structure": "a calculated one from the Alexandria database"}, "values": {"refractive_index_at_long_wavelengths": 3.26, "electronic_permittivity": 10.6, "refractive_index_at_589_nm": 3.44, "refractive_index_at_589_nm_by_polarisation": {"across c": 3.76, "along c": 2.77}, "birefringence_at_long_wavelengths": 1.041, "birefringence_at_589_nm": 0.994, "abbe_number": null, "onset_of_direct_absorption_at_1_per_μm_eV": 1.23, "onset_above_band_gap_eV": 0.22, "onset_of_direct_absorption_at_10_per_μm_eV": 1.28, "direct_absorption_at_589_nm_per_μm": 35, "efficiency_of_an_ideal_solar_cell_0.5_μm_thick_by_direct_absorption_percent": 25.2}, "ground_state": {"method": "r²SCAN+rVV10", "program": "dft", "energy_above_hull_meV_per_atom": 14, "magnetic_order": "none"}, "notes_on_the_results": {"notes": ["Every transition is moved up by 0.57 eV, which makes the least direct gap 1.23 eV, as in HSE06. The band gap in HSE06 is 1.01 eV, and without phonons nothing is absorbed between the two.", "The transition across r²SCAN+rVV10's least direct gap, at M, is weak: its Kane energy 2|p|²/m is 0.49 eV, as a mean over polarisations (0.73 across c and 0.00 along c). That is summed over the 2 transitions within about 0.03 eV of the lowest. The first transition at that point whose mean Kane energy is 1 eV or more lies 1.48 eV higher. But absorption is strong just above that gap, so the transition across the least direct gap doesn't describe the edge.", "Some polarisation reaches 1 per μm at 1.23 eV, and at 1.39 eV all of them do, a spread of 0.16 eV. By axis, it is first reached at 1.23 eV across c and 1.39 eV along c.", "Up to 8 eV, the mean ε₂, smoothed by 0.1 eV, has 5 peaks, of which the lowest in energy and the most prominent are 8.9 at 1.5 eV, 13 at 2.3 eV, 5.4 at 3.9 eV and 6.6 at 6.1 eV.", "Light of 589 nm lies above the direct gap, so the index there is the real part of a complex one, which we haven't tested and which can change fast with the wavelength. The mean index doesn't rise from 656 nm to 486, where it is 3.84 and 2.87, so it has no Abbe number.", "Sunlight (AM1.5G) offers 47.6 mA/cm² above the band gap of 1.01 eV, of which a film 500 nm thick on a mirror, with no reflection at its front, absorbs 38.3 by direct transitions. With only the radiative loss of a perfect absorber with that gap, a film's efficiency would be 25.2%.", "Spin–orbit coupling, which is left out, narrows the band gap by 0.05 eV, and may move the onsets by as much.", "The remaining notes are on the crystal's structure and ground state.", "Another structure of this formula, one built by analogy with a form of CsPt₂Se₃, in space group R-3m, lies 7 meV per atom below the crystal.", "At its size, the gap in r²SCAN+rVV10 is typically 20 to 40% too narrow, by our tests, and can be under half the real one."]}, "run_times": {"this_property": ["HSE06 single point with band energies (12 atoms, 4×4×4 k-mesh, bands at 6 k-points): 84 s on 16 vCPUs (Intel Xeon).", "HSE06 single point (12 atoms, 4×4×4 k-mesh): 39 s on 16 vCPUs (Intel Xeon).", "r²SCAN+rVV10 single point with independent-particle optics (12 atoms, 5×5×5 k-mesh, 169 bands, k·p interpolation between the k-points): 86 s on 4 vCPUs (Intel Xeon).", "r²SCAN+rVV10 single point with independent-particle optics (12 atoms, 5×5×5 k-mesh, 1 k-point for the optics, 39 empty bands): 52 s on 4 vCPUs (Intel Xeon).", "Together these used 42 vCPU-minutes."]}}